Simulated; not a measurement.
{"material": "P6/mmm LaZn₅(10-10) on P6₃mc MoN(10-11)", "family": "joints between two conductors", "design": {"substrate": "MoN", "film": "LaZn5", "fit": 1}, "method": "One abrupt interface between two stoichiometric slabs in vacuum, at 0 K, with the film strained to the substrate. Indices are on the axes of each space group's standard setting. Each crystal was relaxed beforehand in r²SCAN+rVV10 in VASP. The learned potential PET-MAD ranked its faces and endings, and with D3 chose the arrangement, and but for magnetic metals and some other magnets set the film's thinning and inner displacements and each slab's far face, which DFT holds as they are. r²SCAN+rVV10 in our DFT code (PAW, 480 eV, dipole correction) relaxed up to 6 Å on each side of the interface, and the same atoms of each slab alone, for up to three pairs of endings. The values are those of the pair with the highest work of separation less the cost of its two cuts, which is the potential's less what the bare slabs gain in DFT.", "check_against_measurements": {"summary": "The works were compared with published values for 30 pairs. The 6 pairs of solid elements, whose values rest on estimated surface energies, were 0.27 J/m² off (root mean square), but the 24 of a metal on a carbide, nitride or boride, mostly measured as liquid drops and then raised by 28% (the median by which the solid metals' calculated surface energies exceed their liquids' measured surface tensions), were 1.3 J/m² too high on average, and their differences hardly beat predicting none (1.15 against 1.26 J/m²). The work functions of 41 faces, nearly all of elements, were 0.31 eV off, and 0.11 eV too low on average. Works between other compounds, and the distance, are unchecked. About a fifth of the library was added after this comparison: most of its magnets, ordered alloys and semimetals, every crystal of over 24 atoms, and those with Pr, Nd or a noble gas.", "properties": {"work of separation": {"bar": "missed, with an error in a change of 1.18 J/m², against a bar of 0.45 and 1.44 for predicting no change", "least_change_taken_as_resolved": "1.45 J/m²"}, "contact potential": {"bar": "missed, with an error in a change of 0.41 eV, against a bar of 0.30 and 0.82 for predicting no change", "least_change_taken_as_resolved": "0.45 eV"}}}, "warnings": ["Nothing tests how far the two crystals would react in time, or whether this interface could be grown. Other faces, endings or oxygen contents can give very different values."], "substrate": {"formula": "MoN", "space_group": "P6_3mc", "lattice_lengths_A": [5.733, 5.733, 5.637], "face": "(10-11)", "cells_in_the_ending": 1, "outer_planes_before_relaxing": "N₂, Mo₄N at 0.5 Å, N at 0.7 Å, Mo₄N₂ at 2.1 Å", "on_the_relaxed_bare_face": "each element's outermost atom lies at a depth of 0.0 Å for N and 0.4 Å for Mo", "bare_work_function_eV": 3.86}, "film": {"formula": "LaZn5", "space_group": "P6/mmm", "lattice_lengths_A": [5.41, 5.41, 4.183], "face": "(10-10)", "cells_in_the_ending": 1, "outer_planes_before_relaxing": "LaZn, Zn at 1.6 Å, Zn₂ at 2.3 Å", "on_the_relaxed_bare_face": "each element's outermost atom lies at a depth of 0.0 Å for La and 0.0 Å for Zn", "note": "The lattice lengths are the unstrained crystal's, and the bare levels the strained film's.", "bare_work_function_eV": 3.22}, "fit": "4 cells of LaZn₅(10-10) on 2 of MoN(10-11), with [0001] along [11-2-3], in 86.1 Å² and 200 atoms; the film is strained by −0.9% and −3.9% in the plane and +2.6% along its normal", "values": {"work_of_separation_J_per_m2": 2.67, "shortest_distance_across_A": 2.16, "contact_potential_eV": -0.64}, "standard_errors": {"work_of_separation_J_per_m2": 0.06, "contact_potential_eV": 0.39, "shortest_distance_across_A": 0.04}, "definitions": {"work_of_separation_J_per_m2": "The energy to part the interface into two relaxed slabs, with the film still strained.", "shortest_distance_across_A": "The shortest distance between an atom of the substrate and one of the film.", "contact_potential_eV": "The film's work function less the substrate's, on the bare faces that join.", "standard_errors": "Rough allowances for tied endings, a field in a slab, charge in r²SCAN's bands or a semimetal's gap on the k-mesh. They aren't statistical, and leave out the method's own error."}, "search": ["the learned potential PET-MAD, with D3's dispersion, relaxed 30 placings of 3 pairs of endings, and has a work of separation of 2.84 J/m² for this one", "MoN ends, before relaxing and in one cell of its face, in N₂, Mo₄N at 0.5 Å, N at 0.7 Å, Mo₄N₂ at 2.1 Å", "LaZn₅ ends, before relaxing and in one cell of its face, in LaZn, Zn at 1.6 Å, Zn₂ at 2.3 Å"], "other_endings": ["in the same DFT with LaZn₅ ending in Zn, LaZn at 1.6 Å, which ranks 0.02 J/m² behind: contact potential +0.14 eV and work of separation 2.79 J/m², with a bare work function of 4.00 eV for LaZn₅ and Zn–N nearest across (its joined cell's furthest atom, of La, moved 1.45 Å; less sure, for a rearranged joined cell)", "in the same DFT with LaZn₅ ending in Zn, Zn₂ at 0.8 Å, Zn at 1.6 Å, which ranks 0.23 J/m² behind: contact potential +0.26 eV and work of separation 2.36 J/m², with a bare work function of 4.12 eV for LaZn₅ and Zn–N nearest across (its joined cell's furthest atom, of Zn, moved 0.89 Å)", "another pair of endings ties with the first, in this ranking or in the potential's alone, so its values could have come first"], "bonding": "shortest distance across 2.16 Å (Zn–N, the film's atom first); contacts within 1.17 times their covalent radii and 0.7 Å of both atoms' shortest: Zn–N 1.2 per nm² at 2.16 Å, La–N 8.1 per nm² at 2.33–3.11 Å, Zn–Mo 8.1 per nm² at 2.66–3.16 Å, La–Mo 7.0 per nm² at 2.94–3.15 Å", "structure": {"cell_A": [[-2.867, 7.512, 0.0], [-8.6, -7.512, 0.0], [0.0, 0.0, 43.2]], "symbols": "N N Mo Mo Mo Mo N N N N Mo Mo Mo Mo N N N N Mo Mo Mo Mo N N N N Mo Mo Mo Mo N N N N Mo Mo Mo Mo N N N N Mo Mo Mo Mo N N N N Mo Mo Mo Mo N N N N Mo Mo Mo Mo N N N N Mo Mo Mo Mo N N N N Mo Mo Mo Mo N N N N Mo Mo Mo Mo N N N N Mo Mo Mo Mo N N N N Mo Mo Mo Mo N N N N Mo Mo Mo Mo N N N N Mo Mo Mo Mo N N N N Mo Mo Mo Mo N N Zn Zn Zn Zn La Zn Zn Zn Zn Zn La Zn Zn Zn Zn Zn La Zn Zn Zn Zn Zn La Zn Zn Zn Zn Zn La Zn Zn Zn Zn Zn La Zn Zn Zn Zn Zn La Zn Zn Zn Zn Zn La Zn Zn Zn Zn Zn La Zn Zn Zn Zn Zn La Zn Zn Zn Zn Zn La Zn Zn Zn Zn Zn La Zn", "substrate_atoms": 128, "positions_from_the_learned_potential_A": [[-10.04, -0.77, 7.53], [-7.17, -0.76, 7.53], [-2.87, 5.33, 7.96], [-4.31, 1.41, 7.96], [-1.43, 1.41, 7.96], [-8.6, -2.19, 7.97], [-1.43, 3.57, 8.02], [-4.3, 3.57, 8.02], [-2.87, 0.86, 9.39], [-8.6, -6.67, 9.41], [-8.6, -4.54, 9.47], [-7.2, -0.8, 9.64], [-10.0, -0.8, 9.64], [-2.86, 2.97, 9.47], [-2.87, 5.15, 9.98], [-8.6, -2.41, 10.03], [-1.44, 2.62, 11.16], [-4.3, 2.66, 11.15], [-2.92, 1.06, 11.6], [-10.12, -2.75, 11.64], [-7.09, -2.73, 11.64], [-8.57, -6.44, 11.62], [-7.17, -0.56, 11.82], [-10.04, -0.6, 11.83], [-8.6, -3.28, 13.05], [-2.87, 4.1, 13.17], [-2.87, 6.26, 13.28], [-4.42, 2.55, 13.33], [-1.32, 2.55, 13.33], [-8.6, -1.19, 13.41], [-2.87, 1.02, 13.67], [-8.6, -6.63, 13.79], [-7.17, -1.64, 14.91], [-10.03, -1.64, 14.91], [-8.6, -3.3, 15.27], [-1.55, 0.53, 15.3], [-4.18, 0.53, 15.3], [-2.87, 4.33, 15.35], [-4.3, 2.66, 15.53], [-1.43, 2.66, 15.53], [-2.87, 7.43, 16.83], [-8.6, -0.16, 16.86], [-2.84, 2.03, 16.99], [-10.11, -1.76, 17.03], [-7.09, -1.77, 17.03], [-8.62, -5.48, 17.02], [-8.6, -3.31, 17.45], [-2.86, 4.14, 17.5], [-4.32, 1.71, 18.57], [-1.43, 1.67, 18.63], [-8.59, -7.39, 19.09], [-7.2, -3.73, 19.11], [-9.97, -3.7, 19.12], [-2.89, 0.12, 19.02], [-10.04, -1.58, 19.27], [-7.16, -1.56, 19.2], [-2.89, 3.29, 20.58], [-8.59, -4.35, 20.66], [-8.55, -2.22, 20.7], [-1.58, 1.55, 20.74], [-4.26, 1.61, 20.67], [-2.88, 5.35, 20.71], [-8.61, -7.34, 21.28], [-8.57, -0.08, 21.14], [-4.3, -0.77, 7.53], [-1.43, -0.76, 7.53], [-5.74, -2.18, 7.96], [-7.17, -6.1, 7.96], [-7.16, 1.41, 7.96], [-2.87, -2.19, 7.97], [-7.17, 3.57, 8.02], [-7.17, -3.95, 8.02], [-8.6, 0.86, 9.39], [-5.73, 0.84, 9.41], [-5.74, 2.97, 9.47], [-1.47, -0.8, 9.64], [-4.26, -0.8, 9.64], [-5.73, -4.54, 9.47], [-5.73, -2.36, 9.98], [-2.87, -2.41, 10.03], [-7.17, 2.62, 11.16], [-7.17, -4.85, 11.15], [-8.65, 1.06, 11.6], [-4.38, -2.75, 11.64], [-4.22, 4.78, 11.64], [-5.7, 1.07, 11.62], [-1.43, -0.56, 11.82], [-4.3, -0.6, 11.83], [-5.73, 4.23, 13.05], [-5.73, -3.42, 13.17], [-5.73, -1.25, 13.28], [-7.28, -4.96, 13.33], [-7.05, 2.55, 13.33], [-2.87, -1.19, 13.41], [-8.6, 1.02, 13.67], [-5.73, 0.89, 13.79], [-4.3, 5.87, 14.91], [-4.3, -1.64, 14.91], [-5.73, 4.21, 15.27], [-7.28, 0.53, 15.3], [-9.92, 0.53, 15.3], [-5.73, -3.19, 15.35], [-7.17, -4.85, 15.53], [-7.17, 2.66, 15.53], [-5.74, -0.08, 16.76], [-2.86, -0.16, 16.86], [-8.58, 2.01, 17.0], [-4.38, -1.76, 17.02], [-4.21, 5.76, 17.02], [-5.77, 2.03, 17.0], [-5.74, 4.21, 17.44], [-5.73, -3.38, 17.49], [-7.16, -5.84, 18.6], [-7.17, 1.68, 18.61], [-5.73, 0.1, 18.98], [-4.37, 3.87, 19.1], [-4.26, -3.69, 19.11], [-8.61, 0.07, 19.04], [-4.32, -1.55, 19.18], [-4.28, 6.01, 19.22], [-5.72, -4.28, 20.57], [-5.74, 3.25, 20.62], [-2.9, -2.07, 20.65], [-7.21, 1.46, 20.74], [-6.99, -6.01, 20.74], [-5.73, -2.17, 20.66], [-5.74, 0.04, 21.04], [-2.92, 0.03, 21.17], [-4.84, 0.46, 35.67], [-2.92, -0.97, 34.89], [-0.31, 0.01, 34.89], [-2.33, 1.4, 34.51], [-8.42, -5.17, 32.6], [-1.61, -0.47, 32.66], [-2.33, 1.41, 31.03], [-0.36, -0.0, 30.28], [-2.86, -0.94, 30.29], [-8.42, -5.16, 29.5], [-2.34, 1.41, 27.85], [-10.59, 0.47, 27.92], [-4.84, 0.45, 26.32], [-2.79, -0.97, 25.6], [-0.38, -0.04, 25.56], [-2.25, 1.37, 24.62], [-4.71, 0.05, 23.15], [-1.56, -0.68, 22.7], [-8.42, -5.17, 35.67], [-9.37, 0.91, 34.89], [-6.76, 1.89, 34.89], [-5.91, -4.23, 34.51], [-6.27, 4.22, 32.6], [-8.06, 1.4, 32.66], [-5.91, -4.23, 31.03], [-6.81, 1.88, 30.28], [-9.31, 0.94, 30.29], [-6.27, 4.23, 29.5], [-5.91, -4.22, 27.93], [-5.55, 2.35, 27.91], [-8.43, -5.14, 26.31], [-9.33, 0.97, 25.6], [-6.82, 1.86, 25.62], [-5.98, -4.18, 24.84], [-8.45, -4.92, 23.15], [-8.17, 1.45, 23.28], [-6.27, 4.22, 35.67], [-4.36, 2.79, 34.89], [-1.74, 3.77, 34.89], [-3.76, 5.16, 34.51], [-9.85, -1.41, 32.6], [-3.05, 3.28, 32.66], [-3.76, 5.16, 31.03], [-1.79, 3.75, 30.28], [-4.3, 2.82, 30.29], [-9.85, -1.41, 29.5], [-3.75, 5.14, 27.84], [-9.15, -3.29, 27.91], [-6.27, 4.21, 26.24], [-4.27, 2.77, 25.46], [-1.83, 3.78, 25.49], [-3.81, 5.1, 24.5], [-6.36, 3.81, 23.01], [-3.09, 3.11, 22.86], [-9.86, -1.42, 35.67], [-7.94, -2.85, 34.89], [-5.32, -1.86, 34.89], [-7.35, -0.48, 34.51], [-4.83, 0.47, 32.6], [-6.63, -2.35, 32.66], [-7.34, -0.47, 31.03], [-5.37, -1.88, 30.28], [-7.88, -2.82, 30.29], [-4.84, 0.47, 29.5], [-7.34, -0.47, 27.94], [-4.1, -1.42, 27.91], [-9.84, -1.39, 26.35], [-7.93, -2.77, 25.53], [-5.41, -1.91, 25.63], [-7.34, -0.44, 24.82], [-9.88, -1.05, 23.14], [-6.8, -2.32, 23.1]], "relaxed_positions_A": [[-10.04, -0.77, 7.53], [-7.17, -0.76, 7.53], [-2.87, 5.33, 7.96], [-4.31, 1.41, 7.96], [-1.43, 1.41, 7.96], [-8.6, -2.19, 7.97], [-1.43, 3.57, 8.02], [-4.3, 3.57, 8.02], [-2.87, 0.86, 9.39], [-8.6, -6.67, 9.41], [-8.6, -4.54, 9.47], [-7.2, -0.8, 9.64], [-10.0, -0.8, 9.64], [-2.86, 2.97, 9.47], [-2.87, 5.15, 9.98], [-8.6, -2.41, 10.03], [-1.44, 2.62, 11.16], [-4.3, 2.66, 11.15], [-2.92, 1.06, 11.6], [-10.12, -2.75, 11.64], [-7.09, -2.73, 11.64], [-8.57, -6.44, 11.62], [-7.17, -0.56, 11.82], [-10.04, -0.6, 11.83], [-8.6, -3.28, 13.05], [-2.87, 4.1, 13.17], [-2.87, 6.26, 13.28], [-4.42, 2.55, 13.33], [-1.32, 2.55, 13.33], [-8.6, -1.19, 13.41], [-2.87, 1.02, 13.67], [-8.6, -6.63, 13.79], [-7.17, -1.64, 14.91], [-10.03, -1.64, 14.91], [-8.6, -3.3, 15.27], [-1.55, 0.53, 15.3], [-4.18, 0.53, 15.3], [-2.87, 4.33, 15.35], [-4.3, 2.66, 15.53], [-1.43, 2.66, 15.53], [-2.86, 7.46, 16.83], [-8.6, -0.14, 16.87], [-2.89, 2.04, 16.99], [-10.12, -1.73, 17.05], [-7.05, -1.71, 17.05], [-8.55, -5.47, 17.06], [-8.59, -3.26, 17.43], [-2.85, 4.17, 17.51], [-4.32, 1.67, 18.58], [-1.42, 1.69, 18.6], [-8.63, -7.42, 19.09], [-7.21, -3.7, 19.07], [-9.95, -3.66, 19.12], [-2.85, 0.15, 19.04], [-10.04, -1.54, 19.3], [-7.14, -1.57, 19.24], [-2.88, 3.3, 20.54], [-8.57, -4.31, 20.63], [-8.55, -2.19, 20.73], [-1.52, 1.56, 20.71], [-4.24, 1.65, 20.64], [-2.87, 5.34, 20.78], [-8.58, -7.3, 21.27], [-8.55, -0.01, 21.13], [-4.3, -0.77, 7.53], [-1.43, -0.76, 7.53], [-5.74, -2.18, 7.96], [-7.17, -6.1, 7.96], [-7.16, 1.41, 7.96], [-2.87, -2.19, 7.97], [-7.17, 3.57, 8.02], [-7.17, -3.95, 8.02], [-8.6, 0.86, 9.39], [-5.73, 0.84, 9.41], [-5.74, 2.97, 9.47], [-1.47, -0.8, 9.64], [-4.26, -0.8, 9.64], [-5.73, -4.54, 9.47], [-5.73, -2.36, 9.98], [-2.87, -2.41, 10.03], [-7.17, 2.62, 11.16], [-7.17, -4.85, 11.15], [-8.65, 1.06, 11.6], [-4.38, -2.75, 11.64], [-4.22, 4.78, 11.64], [-5.7, 1.07, 11.62], [-1.43, -0.56, 11.82], [-4.3, -0.6, 11.83], [-5.73, 4.23, 13.05], [-5.73, -3.42, 13.17], [-5.73, -1.25, 13.28], [-7.28, -4.96, 13.33], [-7.05, 2.55, 13.33], [-2.87, -1.19, 13.41], [-8.6, 1.02, 13.67], [-5.73, 0.89, 13.79], [-4.3, 5.87, 14.91], [-4.3, -1.64, 14.91], [-5.73, 4.21, 15.27], [-7.28, 0.53, 15.3], [-9.92, 0.53, 15.3], [-5.73, -3.19, 15.35], [-7.17, -4.85, 15.53], [-7.17, 2.66, 15.53], [-5.73, -0.04, 16.75], [-2.86, -0.14, 16.88], [-8.62, 2.03, 17.0], [-4.4, -1.71, 17.04], [-4.17, 5.81, 17.04], [-5.72, 2.04, 17.02], [-5.72, 4.26, 17.42], [-5.73, -3.34, 17.49], [-7.17, -5.88, 18.62], [-7.16, 1.69, 18.59], [-5.77, 0.07, 18.98], [-4.38, 3.9, 19.07], [-4.23, -3.65, 19.09], [-8.53, 0.09, 19.05], [-4.29, -1.51, 19.22], [-4.27, 6.0, 19.25], [-5.71, -4.21, 20.57], [-5.73, 3.29, 20.63], [-2.89, -2.05, 20.69], [-7.19, 1.54, 20.75], [-6.97, -5.96, 20.72], [-5.7, -2.15, 20.73], [-5.72, 0.1, 21.02], [-2.89, 0.09, 21.17], [-4.85, 0.47, 35.8], [-2.93, -0.96, 35.02], [-0.31, 0.02, 35.02], [-2.33, 1.41, 34.64], [-8.42, -5.16, 32.72], [-1.62, -0.46, 32.79], [-2.33, 1.42, 31.16], [-0.36, 0.01, 30.41], [-2.87, -0.93, 30.41], [-8.42, -5.15, 29.63], [-2.36, 1.41, 27.93], [-10.6, 0.47, 28.0], [-4.86, 0.46, 26.34], [-2.83, -0.93, 25.61], [-0.4, -0.02, 25.63], [-2.25, 1.39, 24.64], [-4.79, 0.13, 23.16], [-1.65, -0.68, 22.77], [-8.43, -5.16, 35.8], [-9.38, 0.92, 35.02], [-6.76, 1.9, 35.02], [-5.92, -4.22, 34.64], [-6.27, 4.23, 32.72], [-8.07, 1.41, 32.79], [-5.92, -4.22, 31.16], [-6.81, 1.89, 30.41], [-9.32, 0.95, 30.41], [-6.27, 4.24, 29.63], [-5.91, -4.21, 28.03], [-5.55, 2.37, 27.99], [-8.43, -5.14, 26.33], [-9.33, 0.97, 25.67], [-6.83, 1.88, 25.73], [-6.0, -4.19, 24.89], [-8.44, -4.82, 23.13], [-8.08, 1.43, 23.34], [-6.28, 4.23, 35.8], [-4.36, 2.8, 35.02], [-1.74, 3.78, 35.02], [-3.77, 5.17, 34.64], [-9.86, -1.4, 32.72], [-3.05, 3.29, 32.79], [-3.77, 5.17, 31.16], [-1.79, 3.76, 30.41], [-4.3, 2.83, 30.41], [-9.86, -1.4, 29.63], [-3.77, 5.16, 27.93], [-9.15, -3.28, 27.99], [-6.28, 4.24, 26.28], [-4.28, 2.79, 25.52], [-1.82, 3.77, 25.56], [-3.8, 5.14, 24.63], [-6.41, 3.87, 23.07], [-3.09, 3.21, 22.93], [-9.86, -1.41, 35.8], [-7.95, -2.84, 35.02], [-5.33, -1.86, 35.02], [-7.35, -0.47, 34.64], [-4.84, 0.47, 32.72], [-6.64, -2.34, 32.79], [-7.35, -0.46, 31.16], [-5.38, -1.87, 30.41], [-7.89, -2.81, 30.41], [-4.84, 0.48, 29.63], [-7.34, -0.47, 28.04], [-4.1, -1.41, 27.99], [-9.85, -1.38, 26.35], [-7.93, -2.77, 25.62], [-5.4, -1.89, 25.67], [-7.35, -0.45, 24.91], [-9.9, -0.97, 23.12], [-6.83, -2.27, 23.14]], "largest_force_eV_per_A": 0.069}, "run_times": ["structure search with the learned potential PET-MAD and D3 (200 atoms): 463 s on 16 vCPUs (AMD EPYC).", "r²SCAN+rVV10 relaxation of a slab in our DFT code, 7 runs (72 to 200 atoms): 82 to 990 s each on 16 vCPUs (Intel Xeon).", "r²SCAN+rVV10 single point of a slab in our DFT code, 3 runs (200 atoms): 172 to 514 s each on 60 vCPUs (AMD EPYC, Intel Xeon).", "r²SCAN+rVV10 single point of a slab in our DFT code, 4 runs (72 to 128 atoms): 84 to 176 s each on 16 vCPUs (AMD EPYC, Intel Xeon)."]}